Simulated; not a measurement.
{"formula": "YPtSn", "space_group": "Pnma", "property": "relaxed structure and formation energy", "method": {"name": "r²SCAN", "program": "our DFT code", "known_error": "On alloys and other crystals with few anions or none in our tests, it missed measured formation enthalpies by 0.05 eV per atom and volumes by 1.5% on average. Its competing phases and elements may have used one too. Put on one zero, their energies agreed within 0.13 meV per atom in nine of ten, but about one magnetic run in fifty ended in another state."}, "notes": ["A learned potential took the relaxation's first steps, and DFT finished it. No distortion of lower symmetry was looked for, except any that an order of spins or orbitals brings, so the crystal may be unstable against one.", "The values with spin–orbit coupling rest on a further run, with no atom moved. All the others leave it out. In our tests on six compounds, our DFT code and VASP differed by 0.01 eV per atom on average in the coupling's effect on the formation energy.", "The hull is built from a list of measured and predicted phases of these elements, in the same method. Most of those were relaxed by a learned potential and then loosely by DFT, which in a few left the potential's cell as it was.", "In our tests the cohesive energies of 22 transition metals missed by 0.4 eV per atom on average, and a compound carries its elements' errors in proportion.", "The states at the Fermi level are averaged over about 0.1 eV.", "The formation energy is relative to hcp Y (ferromagnetic in r²SCAN, unlike the real metal; the moments lower it by about 40 meV per atom), fcc Pt and grey Sn.", "A real form can lie above another if it is made at high pressure or temperature. DFT can also misrank two forms, as r²SCAN puts rutile above anatase, and hcp Co above bcc.", "r²SCAN puts grey tin, the reference for Sn, about 0.1 eV per atom too far below white tin, the metal (against the real difference in Mehl et al., arXiv:2010.07168). So a metal's formation energy can be about 0.1 eV too high for each Sn atom, as our fit to measured intermetallics also finds, with a wide scatter. That changes its energy above the hull only where elemental Sn is a competing phase."], "structure": {"cell": {"a": 7.219, "b": 4.542, "c": 7.994}, "sites": [["Y", "4c", 0.0106, 0.25, 0.1966], ["Pt", "4c", 0.2854, 0.25, 0.91], ["Sn", "4c", 0.1787, 0.25, 0.585]], "relaxed_in": "r²SCAN", "before_relaxation": {"source": "a calculated one from the Materials Project", "space_group": "Pnma", "cell": {"a": 7.198, "b": 4.558, "c": 7.99}, "sites": [["Y", "4c", 0.0099, 0.25, 0.1977], ["Pt", "4c", 0.2842, 0.25, 0.9105], ["Sn", "4c", 0.1798, 0.25, 0.5842]]}}, "values": {"formation_energy_eV_per_atom": -1.171, "energy_above_hull_meV_per_atom": 12, "cohesive_energy_eV_per_atom": 5.52, "band_gap_eV": 0.0, "states_at_fermi_level_per_eV_per_atom": 0.42, "unenhanced_sommerfeld_coefficient_mJ_per_K2_per_mol_of_atoms": 0.99, "density_g_per_cm3": 10.21, "volume_Å3_per_atom": 21.84, "magnetic_order": "none", "formation_energy_with_spin_orbit_eV_per_atom": -1.158, "band_gap_with_spin_orbit_eV": 0.0, "states_at_fermi_level_with_spin_orbit_per_eV_per_atom": 0.42, "dimensions_of_bonding": 3, "is_polar": false, "nearest_neighbours_Å": {"Pt–Sn": 2.68, "Y–Pt": 3.03}, "neighbours": {"Y": "6 Pt at 3.03 to 3.54 Å, 6 Sn at 3.17 to 3.33 Å and 2 Y at 3.71 Å", "Pt": "4 Sn (2 at 2.68, 1 at 2.71 and 1 at 2.84 Å) and 6 Y at 3.03 to 3.54 Å", "Sn": "4 Pt (2 at 2.68, 1 at 2.71 and 1 at 2.84 Å) and 6 Y at 3.17 to 3.33 Å"}, "shortest_distances_of_other_pairs_Å": {"Sn–Sn": 3.7}, "lowest_mixture_of_other_formulas": [{"formula": "YPt2Sn", "space_group": "P6_3/mmc", "share_of_atoms": 0.533, "formation_energy_eV_per_atom": -1.083, "structure_is_from": "the Materials Project"}, {"formula": "Y3PtSn3", "space_group": "C2/m", "share_of_atoms": 0.467, "formation_energy_eV_per_atom": -0.967, "structure_is_from": "Alexandria"}], "energy_above_that_mixture_meV_per_atom": -142}, "notes_on_the_results": {"notes": ["The crystal lies 12 meV per atom above another structure of this formula, one built by analogy with a form of TbPtSn, in space group P-62m. That structure has a formation energy of −1.183 eV per atom and 21.6 Å³ per atom, and is listed with 9 atoms in its primitive cell. On its own mesh of k-points, that structure's gap is zero in r²SCAN.", "The relaxed crystal is itself among the listed phases, one from the Materials Project, and the Materials Project or the COD lists a sample in its space group.", "No lower state came from starting with parallel spins."]}, "run_times": {"relaxation_and_ground_state": ["Our DFT code, r²SCAN single point, 5 runs (12 atoms): from 17 s (128 k-points, light settings) to 27 s (320 k-points) on 4 vCPUs (AMD EPYC), summing to 1.7 min.", "Our DFT code, r²SCAN relaxation (12 atoms, 144 k-points, 5 steps): 8 s on 16 vCPUs (AMD EPYC).", "Our DFT code, r²SCAN single point with band energies (12 atoms, 168 k-points, bands at 170 k-points): 9 s on 16 vCPUs (AMD EPYC).", "Our DFT code, r²SCAN single point with density of states (12 atoms, 64 k-points, 512-point k-mesh for the density of states): 8 s on 16 vCPUs (AMD EPYC).", "Our DFT code, r²SCAN+SOC single point with density of states (12 atoms, 64 k-points, 512-point k-mesh for the density of states): 24 s on 16 vCPUs (AMD EPYC).", "Together these used 20 vCPU-minutes."]}}